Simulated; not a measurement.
{"formula": "Y6WO12", "space_group": "R-3", "property": "orbital make-up of the electronic states", "method": {"name": "r²SCAN, with Löwdin's projections of the states", "program": "our DFT code", "known_error": "In our tests on 61 crystals, our DFT code and VASP agreed within 0.05 eV on a centre and 1 point on a share nine times in ten, but another choice of orbitals often changes a share by 10 to 60% of itself, and typically moves a centre by 0.1 eV, or by 0.3 for an early metal's d and 0.7 for a metal's p."}, "notes": ["Our DFT code projects the states on free atoms' orbitals, made orthogonal by Löwdin's method, and our own script averages over energy, so counts and shares are approximate.", "A shell's centre is the mean energy of the middle 80% of its filled states, over all its element's atoms, and its marks are the means around their 10% and 90% points. Its count includes its share of the bonds, so a formally empty shell has one too.", "What a shell has below the lowest energy that is counted, as in the 2s bands of N, O and F, is left out, so its count can be short.", "Energies are from the valence-band top, and states are counted down to −12 eV. A shell may have gaps between its marks, so its centre is a mean and needn't be a level. Weight in a distant band can pull a mark far out, and the centre too.", "The shares of the highest filled and the lowest empty state are means over any states that are degenerate with them. Those within 0.3 eV can differ, since a flatter band nearby can outweigh that state.", "The rest of the states lies in shells that aren't named, such as most elements' outer s, or in no orbital, as between the atoms. Most metals' empty p shells aren't projected on, so their neighbours' counts and shares take in part of that weight.", "The d shell of Y is wide enough to take in part of the neighbours' states, so its weight in the filled states can be too high.", "These states are calculated without spin–orbit coupling, which would split W 5d.", "The remaining notes are on the crystal's structure and ground state.", "In a wide-gap oxide of Ti, V, Nb, Ta, Mo or W, the gap in r²SCAN is typically 0 to 15% below the measured edge of absorption, by our tests."], "structure": {"cell": {"a": 9.762, "c": 9.323}, "sites": [["Y", "18f", 0.0419, 0.2546, 0.6439], ["W", "3a", 0, 0, 0], ["O", "18f", 0.0318, 0.2234, 0.4002], ["O", "18f", 0.0377, 0.1825, 0.8878]], "relaxed_in": "r²SCAN", "starting_structure": "a measured one from the Crystallography Open Database"}, "values": {"filled_shells": {"Y 4d": {"electrons_per_atom": 1.2, "centre_eV": -2.18, "lower_mark_eV": -3.7, "upper_mark_eV": -0.9}, "W 5d": {"electrons_per_atom": 3.0, "centre_eV": -4.33, "lower_mark_eV": -4.7, "upper_mark_eV": -3.2}, "O 2p": {"electrons_per_atom": 4.9, "centre_eV": -1.77, "lower_mark_eV": -3.9, "upper_mark_eV": -0.4}}, "shares_within_0.3_eV_of_the_valence_band_top_percent": {"O 2p": 94, "Y 4d": 3, "the rest": 3}, "shares_within_0.3_eV_of_the_conduction_band_bottom_percent": {"W 5d": 63, "O 2p": 26, "Y 4d": 7, "the rest": 5}, "shares_of_the_highest_filled_state_percent": {"O 2p": 95, "Y 4d": 2, "the rest": 3}, "shares_of_the_lowest_empty_state_percent": {"W 5d": 64, "O 2p": 24, "Y 4d": 6, "the rest": 6}}, "ground_state": {"method": "r²SCAN", "program": "our DFT code", "energy_above_hull_meV_per_atom": 0, "magnetic_order": "none"}, "run_times": {"this_property": ["Our DFT code, r²SCAN single point with density of states (19 atoms, 4×4×4 k-mesh, 9×9×9 k-mesh for the density of states): 21 s on 16 vCPUs (Intel Xeon)."]}}